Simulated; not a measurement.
{"formula": "Nb3VSn2C2", "space_group": "P3m1", "property": "surface energy and work function", "of": {"face": "(1 0 -1 1)", "terminations": ["Sn, with Nb at 0.44 Å and C at 1.12 Å beneath it as cut", "Nb, with C at 1.15 Å beneath it as cut"]}, "method": {"name": "r²SCAN on a slab", "program": "dft", "known_error": "In our r²SCAN tests, work functions were 0.2 eV too low on average and up to 0.7 (37 faces of 16 crystals), and five elements' mean surface energies within 21% of measurement; compounds' are untested."}, "notes": ["The surface stress is rough: in our test on one face of a metal, it went from 0.8 to 1.9 N/m with the mesh and the thickness.", "The cut isn't flat, but goes round some atoms.", "The slab's two sides differ, so its energy and stress are their means, and any pair of numbers is in the order of the terminations.", "The slab is bare and stoichiometric. A learned potential (PET-OMat) chose its cut and starting positions, from which r²SCAN relaxed it, with its middle held. A reconstruction may have been missed, and no other thickness was tried.", "The values leave out spin–orbit coupling.", "The remaining notes are on the crystal's structure and ground state.", "r²SCAN puts grey tin, the reference for Sn, about 0.1 eV per atom too far below white tin, the metal (against the real difference in Mehl et al., arXiv:2010.07168). So a metal's formation energy can be about 0.1 eV too high for each Sn atom, as our fit to measured intermetallics also finds, with a wide scatter. That changes its energy above the hull only where elemental Sn is a competing phase."], "values": {"mean_surface_energy_J_per_m2": 1.76, "work_function_eV": [3.83, 3.59], "mean_tensile_surface_stress_averaged_over_directions_N_per_m": 2.5, "outer_atoms_move_out_from_slab_middle_A": [{"Sn": -0.04}, {"Nb": -0.34}]}, "structure": {"cell": {"a": 3.234, "c": 13.538}, "sites": [["Nb", "1a", 0, 0, 0], ["Nb", "1a", 0, 0, 0.344], ["Nb", "1b", "1/3", "2/3", 0.514], ["V", "1b", "1/3", "2/3", 0.8476], ["Sn", "1a", 0, 0, 0.6866], ["Sn", "1b", "1/3", "2/3", 0.1725], ["C", "1c", "2/3", "1/3", 0.4291], ["C", "1c", "2/3", "1/3", 0.9149]], "relaxed_in": "r²SCAN", "starting_structure": "a calculated one from the Open Quantum Materials Database", "slab": {"atoms": 32, "thickness_A": 11.0, "surface_cell": {"a": 3.23, "b": 13.92, "gamma": 83.3}}}, "ground_state": {"method": "r²SCAN", "program": "dft", "energy_above_hull_meV_per_atom": 22, "magnetic_order": "none"}, "notes_on_the_results": {"notes": ["The cut breaks 17.9 Nb–Nb (2.96 to 3.23 Å), 8.9 Nb–Sn (2.98 to 2.99 Å), 8.9 Sn–Sn (3.23 Å), 6.7 Nb–C (2.19 Å), 4.5 Nb–V (2.78 Å), 4.5 V–V (3.23 Å), 2.2 V–C (2.08 Å) and 2.2 V–Sn (2.87 Å) bonds per nm², for the two new faces together."]}, "run_times": {"this_property": ["The learned potential PET-OMat, first guess at the structure, which DFT may not use (8 atoms): 7 s on 4 vCPUs (AMD EPYC).", "The learned potential PET-OMat, screening and relaxations of candidate slabs, 3 runs (at most 112 atoms): from 63 s (1 face) to 4.0 min (14 faces) on 16 vCPUs (AMD EPYC), summing to 6.4 min.", "r²SCAN relaxation in a fixed cell, 2 runs (8 atoms, 144 k-points, cell with vacuum, 4 steps): 27 to 29 s each on 4 vCPUs (Intel Xeon).", "r²SCAN relaxation in a fixed cell, 2 runs (32 atoms, 36 k-points, cell with vacuum): 50 s (5 steps) and 1.7 min (7 steps) on 16 vCPUs (AMD EPYC).", "r²SCAN single point, 5 runs (8 atoms): from 24 s (289 k-points, cell with vacuum) to 3.8 min (1,632 k-points) on 4 vCPUs (Intel Xeon), summing to 9.2 min.", "r²SCAN single point, 2 runs (32 atoms, 68 k-points, cell with vacuum): 42 to 65 s each on 16 vCPUs (AMD EPYC).", "Together these used 3.6 vCPU-hours.", "These runs were for 4 cuts of its faces together."]}}